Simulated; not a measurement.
{"formula": "YAuZnIn", "space_group": "F-43m", "property": "optical response and colour of a metal", "method": {"name": "r²SCAN", "program": "dft", "known_error": "In our tests on 21 metals, its reflectance near 633 nm missed the measured one by 4 percentage points in the median, but by 19 to 28 in copper, TiN and AuAl₂, and in an earlier test by 38 in VN."}, "notes": ["The spectrum is that of independent particles, without local fields or spin–orbit coupling. The free electrons' damping isn't calculated, but taken as 0.1 eV. The transitions between bands are smeared by 0.1 eV, and their lifetimes, which would smooth peaks and dips, are left out.", "A reflectance is a flat surface's at normal incidence, and the colour is that of its mirror reflection in daylight. They and ε are means over polarisations. The film is free-standing and has that mean ε, and the sunlight is AM1.5G. The sphere is far smaller than the wavelength, and a value for a range is a mean over photon energy.", "r²SCAN puts the filled d bands of Au too high, so any transitions from them begin too low, in a true metal by some tenths of an eV.", "The lowest plasmon is taken as the first energy at which ε₁ rises through zero with an ε₂ under 2, or under 5 if that zero is sharp. The strongest peak of energy loss can lie far higher. Over 8 eV ε₁ often grazes zero, so the plasmon can be many eV wide, and another zero could have counted. Its energy hasn't been tested against measurement."], "structure": {"cell": {"a": 6.882}, "sites": [["Y", "4a", 0, 0, 0], ["Au", "4c", 0.25, 0.25, 0.25], ["Zn", "4d", 0.75, 0.75, 0.75], ["In", "4b", 0.5, 0.5, 0.5]], "relaxed_in": "r²SCAN", "starting_structure": "a calculated one from the Alexandria database"}, "values": {"unscreened_plasma_energy_of_free_electrons_eV": 6.18, "lowest_plasmon_eV": 12.56, "interband_onset_eV": 0.38, "reflectance_percent": {"450 nm": 60, "550 nm": 62, "633 nm": 70, "650 nm": 72}, "permittivity_at_633_nm": {"ε1": -15, "ε2": 19}, "interband_ε2": {"0.5 eV": 7.6, "0.75 eV": 12, "1 eV": 21, "1.25 eV": 37, "1.5 eV": 47, "2 eV": 18, "3 eV": 10, "5 eV": 6.0}, "plasmonic_quality_−ε1/ε2_at_633_nm": 0.77, "colour_CIELAB": {"L*": 84, "a*": 2, "b*": 4, "C*": 4}, "sunlight_absorbed_by_an_opaque_piece_percent": 34, "daylight_through_a_10_nm_film_percent": 23, "absorption_of_a_small_sphere_in_water_um2_per_um3": {"400 to 700 nm": 17, "700 to 1350 nm": 3.5}, "mean_interband_ε2_from_800_to_2500_nm": 26}, "ground_state": {"method": "r²SCAN", "program": "dft", "energy_above_hull_meV_per_atom": 95, "magnetic_order": "none"}, "notes_on_the_results": {"notes": ["The mean ε₁ first rises through zero at 0.96 eV, but with an ε₂ of 22 that is too damped to count as a plasmon. The lowest zero that is sharp, or has little loss, is the plasmon at 12.56 eV.", "Up to 8 eV, the mean ε₂ of the transitions between bands has local peaks of 48 at 1.5 eV and 4.8 at 7.3 eV. It first reaches 1 at 0.38 eV. A clear window, in which it stays under 1 just above the plasmon, is looked for only where the plasmon lies under 5 eV.", "The absorption of a small sphere of it in water has no strong, clear peak between 0.5 and 5 eV, but rises to 89 μm² per μm³ by 5 eV. The sphere's plasmon needs ε₁ near −3.5 and a small ε₂."]}, "run_times": {"this_property": ["r²SCAN single point with independent-particle optics (4 atoms, 9×9×9 k-mesh, 58 bands, k·p interpolation between the k-points): 25 s on 4 vCPUs (AMD EPYC)."]}}